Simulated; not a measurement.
{"formula": "C16H24Br4N2Zn", "space_group": "P1", "property": "Bader charges", "method": {"name": "r²SCAN+rVV10, with Bader's analysis of the density", "program": "our DFT code", "known_error": "In our tests on over 100 crystals, our DFT code's and VASP's mean charges of an element differed by 0.01 e in the median, and by about 0.3 e at most, in perchlorates, where our DFT code's match a calculation with all the electrons."}, "notes": ["Sites are numbered by element in the order of the structure's list, and are given only where an element's atoms differ by 0.05 e or more.", "A Bader charge is not an oxidation state: in a salt it's usually smaller, and in an alloy it also counts how the atoms share the space.", "Our own script averages the atoms' charges, and gives any maximum of the density on a bond between two like atoms of a non-metal or metalloid to those atoms.", "The remaining notes are on the crystal's structure and ground state.", "In a crystal of molecules, the gap in r²SCAN+rVV10 was typically 35 to 45% narrower than by G₀W₀ in our tests."], "values": {"mean_charges_e": {"N": -1.36, "H": 0.11, "Zn": 1.02, "C": 0.11, "Br": -0.65}, "charges_of_unlike_sites_e": {"H1": 0.06, "H2": 0.04, "H3": 0.04, "H4": 0.13, "H5": 0.08, "H6": 0.06, "H7": 0.08, "H8": 0.07, "H9": 0.07, "H10": 0.06, "H11": 0.49, "H12": 0.05, "H13": 0.11, "H14": 0.06, "H15": 0.11, "H16": 0.06, "H17": 0.07, "H18": 0.07, "H19": 0.09, "H20": 0.06, "H21": 0.48, "H22": 0.08, "H23": 0.08, "H24": 0.11, "C1": 0.0, "C2": 0.0, "C3": 0.46, "C4": 0.02, "C5": -0.04, "C6": -0.03, "C7": -0.03, "C8": 0.48, "C9": 0.0, "C10": 0.46, "C11": -0.01, "C12": -0.02, "C13": 0.0, "C14": -0.04, "C15": -0.03, "C16": 0.46}, "mean_basin_volumes_Å3": {"N": 12.7, "H": 6.2, "Zn": 13.7, "C": 9.9, "Br": 40.5}}, "structure": {"cell": {"a": 7.2, "b": 8.933, "c": 9.086, "alpha": 101.66, "beta": 113.76, "gamma": 95.59}, "sites": [["N", "1a", 0.0039, -0.0063, 0.0007], ["N", "1a", 0.4192, 0.812, 0.7784], ["H", "1a", 0.0525, 0.6806, 0.023], ["H", "1a", 0.0253, 0.1186, 0.5401], ["H", "1a", 0.0784, 0.1659, 0.8312], ["H", "1a", 0.1192, 0.3451, 0.2611], ["H", "1a", 0.1367, 0.5286, 0.7482], ["H", "1a", 0.2287, 0.2634, 0.5598], ["H", "1a", 0.2422, 0.3189, 0.0122], ["H", "1a", 0.3386, 0.516, 0.6844], ["H", "1a", 0.3735, 0.4863, 0.8811], ["H", "1a", 0.3677, 0.019, 0.5952], ["H", "1a", 0.3844, 0.7589, 0.6557], ["H", "1a", 0.3994, 1.0021, 0.294], ["H", "1a", 0.4119, 0.7211, 0.1135], ["H", "1a", 0.5443, 0.1765, 0.7647], ["H", "1a", 0.5673, 0.1674, 0.0376], ["H", "1a", 0.5801, 0.158, 0.3024], ["H", "1a", 0.6322, 1.016, 0.6811], ["H", "1a", 0.6575, 0.9869, 0.3599], ["H", "1a", 0.837, 0.6666, 0.0677], ["H", "1a", 0.815, 0.7018, 0.8751], ["H", "1a", 0.9841, 0.9424, 0.8816], ["H", "1a", 0.9716, 0.2911, 0.4758], ["H", "1a", 0.9744, 0.3153, 0.9125], ["H", "1a", 0.9663, 0.8893, 0.3202], ["Zn", "1a", 0.6445, 0.5833, 0.4518], ["C", "1a", -0.0073, 0.9648, 0.2479], ["C", "1a", 0.0452, 0.1268, 0.3125], ["C", "1a", 0.0572, 0.1511, 0.057], ["C", "1a", 0.0779, 0.219, 0.2146], ["C", "1a", 0.0679, 0.2029, 0.482], ["C", "1a", 0.0896, 0.2417, 0.9459], ["C", "1a", 0.3052, 0.5529, 0.7914], ["C", "1a", 0.3877, 0.7218, 0.872], ["C", "1a", 0.4294, 0.7928, 0.035], ["C", "1a", 0.4817, 0.9687, 0.8317], ["C", "1a", 0.4933, 0.9544, 0.0975], ["C", "1a", 0.5081, 0.0507, 0.7125], ["C", "1a", 0.5174, 0.0417, 0.9924], ["C", "1a", 0.5355, 0.0317, 0.2723], ["C", "1a", 0.9134, 0.7277, 0.0087], ["C", "1a", 0.9707, 0.8978, 0.0893], ["Br", "1a", 0.3126, 0.6603, 0.3799], ["Br", "1a", 0.6818, 0.4693, 0.206], ["Br", "1a", 0.68, 0.4058, 0.6218], ["Br", "1a", 0.9091, 0.8242, 0.6062]], "relaxed_in": "r²SCAN+rVV10", "starting_structure": "a measured one from the Crystallography Open Database"}, "ground_state": {"method": "r²SCAN+rVV10", "program": "our DFT code", "energy_above_hull_meV_per_atom": 84, "magnetic_order": "none"}, "notes_on_the_results": {"notes": ["The remaining notes are on the crystal's structure and ground state.", "Its volume ends 6% smaller than in the measured structure from which it began. The calculation leaves out thermal and zero-point expansion."]}, "run_times": {"this_property": ["Our DFT code, r²SCAN+rVV10 single point with Bader charges (47 atoms, 80 k-points): 34 s on 16 vCPUs (AMD EPYC)."]}}